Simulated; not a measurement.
{"formula": "Nb2CoRh", "space_group": "P4/mmm", "property": "magnetocrystalline anisotropy and orbital moments", "method": {"name": "r²SCAN with spin–orbit coupling, in the projected form, by second variation, summed by tetrahedra", "program": "dft", "known_error": "On 20 ferromagnetic metals in our tests, given their measured structures and orders, it had the measured easy direction for 16 and the anisotropy constant within a factor of two for 10, but another order can reverse its sign. r²SCAN has no unique form for spins that can tilt. On 60 random magnets with small cells, in the DFT code but with smearing, older PAW data and coarser k-meshes, the spin–orbit part in its multicollinear form, which we trust less, differed from the projected form's by a median of 21%, and had the other sign for 6. In the projected form, second variation came within 10% of self-consistent runs for 56 of the 58 of those that had both."}, "notes": ["In the calculated order, spins are opposed in all of the Co–Co pairs at 2.87 Å and in none at 4.06 Å. The real crystal's pattern can be another.", "The anisotropy is for 0 K, and includes the dipolar energy. We haven't tested the orbital moments against measurements.", "The remaining notes are on the crystal's structure and ground state.", "r²SCAN puts the magnetic metals Cr, Fe and Co too low in energy beside many of their compounds, so one that has been made can seem unstable, most of all where that element is among its competing phases.", "r²SCAN can give a metal moments that are too large, or that the real one lacks, and can choose the wrong order."], "structure": {"cell": {"a": 2.868, "c": 7.316}, "sites": [["Nb", "2g", 0, 0, 0.2381], ["Co", "1c", 0.5, 0.5, 0], ["Rh", "1d", 0.5, 0.5, 0.5]], "relaxed_in": "r²SCAN", "starting_structure": "a calculated one from the Alexandria database"}, "values": {"anisotropy_constant_MJ_per_m3": -0.18, "anisotropy_energy_meV_per_magnetic_atom": -0.067, "easy_plane_at_right_angles_to": "c", "direction_is_clear_of_the_k_point_error": true, "orbital_moments_μB": {"spins along c": {"Co": 0.065, "Rh": 0.012}, "spins along a": {"Co": 0.063, "Rh": 0.029}}}, "ground_state": {"method": "r²SCAN", "program": "dft", "energy_above_hull_meV_per_atom": 53, "magnetic_order": "antiferromagnetic"}, "notes_on_the_results": {"notes": ["Spin–orbit coupling is added to the collinear state by second variation. In r²SCAN the spin moments within atomic spheres are Co ±1.52, Rh ±0.25 μB.", "The spins lie in the plane at right angles to c. Along c they cost 0.067 meV per magnetic atom more, so K = −0.179 MJ/m³, to within about 0.009 from the k-points and how they are summed.", "In meV per magnetic atom, the energy along a less that along c is made of −0.069 from spin–orbit coupling in second variation with smearing, −0.006 from removing the smearing and +0.008 from the dipolar fields between the atoms (without a sample's shape). Half the change in each element's spin–orbit energy is Nb −0.016, Co +0.026, Rh −0.078. That splits what two elements cause together equally between them, and would add up to the first part if second order were exact.", "Orbital moments are means over a site's atoms, projected on orthogonalised (Löwdin) atomic orbitals, in second variation, and positive where parallel to the atom's spin.", "The dipolar part is summed over the spin density of the run without spin–orbit coupling. It leaves out each atom's field on itself, taking an atom to be all the points that lie nearest to it. With touching spheres as the atoms, it would be +0.006 meV per magnetic atom, in place of +0.008.", "In its projected form, r²SCAN sees the spin density only along the direction that is being tested, so a tilt of the spins away from that direction has no exchange field.", "The finest k-mesh has 3,240 points. The directions' energies are summed on it by tetrahedra, which have no smearing but converge more slowly with the k-mesh. The density, the spin and orbital moments and the elements' shares have a Gaussian smearing of 0.1 eV. The PAW data and the cutoff, of 561 eV, are the defaults of the DFT code."]}, "run_times": {"this_property": ["r²SCAN single point (8 atoms, 405 k-points, spin-polarised): 22 s on 4 vCPUs (Intel Xeon).", "NumPy and SciPy, dipolar sum over the spin density: 4 s on 4 vCPUs (Intel Xeon).", "r²SCAN single point with force-theorem magnetic anisotropy, continued from the converged state (8 atoms, 405 k-points, 3,240-point k-mesh for the non-self-consistent bands, spin-polarised): 3.2 min on 4 vCPUs (Intel Xeon).", "Together these used 15 vCPU-minutes."]}}